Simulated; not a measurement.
{"formula": "Ca2IrPd3Sb4", "space_group": "P-4m2", "property": "orbital make-up of the electronic states", "method": {"name": "r²SCAN, with Löwdin's projections of the states", "program": "our DFT code", "known_error": "In our tests on 61 crystals, our DFT code and VASP agreed within 0.05 eV on a centre and 1 point on a share nine times in ten, but another choice of orbitals often changes a share by 10 to 60% of itself, and typically moves a centre by 0.1 eV, or by 0.3 for an early metal's d and 0.7 for a metal's p."}, "notes": ["Our DFT code projects the states on free atoms' orbitals, made orthogonal by Löwdin's method, and our own script averages over energy, so counts and shares are approximate.", "A shell's centre is the mean energy of the middle 80% of its filled states, over all its element's atoms, and its marks are the means around their 10% and 90% points. Its count includes its share of the bonds, so a formally empty shell has one too.", "Energies are from the Fermi level, and states are counted down to −12 eV, or −17 for Sb 5s and Sb 5p. A shell may have gaps between its marks, so its centre is a mean and needn't be a level. Weight in a distant band can pull a mark far out, and the centre too.", "Densities of states are of both spins, and are converged to about 5%, except beside narrow peaks and in dips. Those at the Fermi level are averaged over about 0.1 eV, so beside a steep edge they take in its tail.", "The rest of the states lies in shells that aren't named, such as most elements' outer s, or in no orbital, as between the atoms. Most metals' empty p shells aren't projected on, so their neighbours' counts and shares take in part of that weight.", "The empty d shell of Ca is projected on for the shares, and not for the counts.", "The d shell of Ca is wide enough to take in part of the neighbours' states, so its weight at the Fermi level can be too high.", "These states are calculated without spin–orbit coupling, which would split Ir 5d and Sb 5p."], "structure": {"cell": {"a": 4.526, "c": 10.902}, "sites": [["Ca", "2g", 0, 0.5, 0.2355], ["Ir", "1a", 0, 0, 0], ["Pd", "1b", 0.5, 0.5, 0], ["Pd", "2g", 0, 0.5, 0.6365], ["Sb", "1c", 0.5, 0.5, 0.5], ["Sb", "1d", 0, 0, 0.5], ["Sb", "2g", 0, 0.5, 0.8729]], "relaxed_in": "r²SCAN", "starting_structure": "a calculated one from the Alexandria database"}, "values": {"filled_shells": {"Ir 5d": {"electrons_per_atom": 8.3, "centre_eV": -2.67, "lower_mark_eV": -4.8, "upper_mark_eV": -0.8}, "Pd 4d": {"electrons_per_atom": 9.4, "centre_eV": -3.56, "lower_mark_eV": -5.1, "upper_mark_eV": -1.9}, "Sb 5s": {"electrons_per_atom": 1.7, "centre_eV": -9.93, "lower_mark_eV": -11.6, "upper_mark_eV": -3.4}, "Sb 5p": {"electrons_per_atom": 3.6, "centre_eV": -3.77, "lower_mark_eV": -6.1, "upper_mark_eV": -0.7}}, "states_at_the_fermi_level_per_eV_per_atom": 0.57, "mean_states_per_eV_per_atom_in_ranges_from_the_fermi_level": {"−1.5 to 0 eV": 0.51, "−0.3 to 0 eV": 0.5, "0 to 0.3 eV": 0.46, "0 to 1.5 eV": 0.38}, "shares_at_the_fermi_level_percent": {"Sb 5p": 35, "Ir 5d": 22, "Pd 4d": 15, "Ca 3d": 13, "Sb 5s": 5, "the rest": 10}, "states_at_the_fermi_level_per_eV_per_atom_of_its_element": {"Ca 3d": 0.39, "Ir 5d": 1.26, "Pd 4d": 0.29, "Sb 5s": 0.065, "Sb 5p": 0.5}}, "ground_state": {"method": "r²SCAN", "program": "our DFT code", "energy_above_hull_meV_per_atom": 109, "magnetic_order": "none"}, "notes_on_the_results": {"notes": ["Within 1.5 eV of the Fermi level the density of states, per eV and atom and averaged over about 0.1 eV, is highest (0.60) at −0.05 eV. Within 1.5 eV of the Fermi level it is lowest (0.25) at the upper end of that range."]}, "run_times": {"this_property": ["Our DFT code, r²SCAN single point with density of states, 2 runs (10 atoms, 256 k-points, 1,350-point k-mesh for the density of states): 66 to 78 s each on 16 vCPUs (Intel Xeon).", "Of these, the runs added for the analysis of the shells (methods run: r²SCAN) used 18 vCPU-minutes.", "Of these, the runs added for the analysis of the Fermi level (methods run: r²SCAN) used 21 vCPU-minutes.", "A calculation may also rest on runs that weren't added for it."]}}